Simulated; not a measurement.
{"material": "amorphous SiO₂/largely crystalline HfO₂ with an oxide layer of 75% Ta and 25% Y", "family": "dipole layers between amorphous silica and largely crystalline hafnia", "design": {"dopant": "Ta", "codopant": "Y", "share": 25}, "added_cations_1e14_per_cm2": {"Ta": 5.44, "Y": 1.81}, "method": "Learned potentials made this structure. NEP89 quenched the two films, and PET-MAD relaxed them, and then, with every mass set to 25 u, melted the middle of the stack at 5000 K, held it at 3200 K for 4.5 ps, cooled it to 1400 K in 9 ps and then to 100 K, and relaxed it. r²SCAN at 500 eV (PAW, Γ point, dipole correction) then relaxed it for up to 12 steps, towards 0.12 eV/Å. Atoms tagged 0 stayed where the potentials put them, and those tagged 2 moved as one body. The undoped stacks' and crystalline oxides' values were calculated beforehand in the DFT code, with the same PAW files. A threshold shift is the vacuum step of a blank, which is the same stack with a layer of HfO₂, less this stack's.", "check_against_measurements": "This method missed its check: for six elements, differences between mean shifts were 0.32 V off, where 0.25 was allowed and predicting no change gives 0.44. That supports a large change's direction, and not its size. The other quantities are unchecked. Measured with Y alone, in other stacks: −0.14 V for 0.1 nm of its oxide, and −0.22 V for 0.7 nm (Zheng et al., IEEE Transactions on Electron Devices, 2022).", "limits": "There is no silicon channel, gate metal or fixed charge, and the layer was put at the interface by hand. The potentials have no explicit long-range electrostatics. PET-MAD's energies favour large dipoles more than r²SCAN's do, so it probably exaggerates differences between layers. The slab's free faces can set its gap. The melt's height is fixed by an assumed volume for each oxide, which the added thickness mostly repeats.", "note": "This is one small glass. Its step scatters from glass to glass by 0.6 to 1.2 V, depending on the layer, so only the mean of many is a prediction. A state's shares are as the DFT code divides it among the atoms, and another division would give other shares.", "zero_of_the_shifts": "The blank only adds HfO₂ to HfO₂, which should shift nothing, yet its vacuum step lies 0.26 ± 0.05 V from that of the stack with no layer, for an unknown cause. So the zero of these shifts is unsure by about that much, and those from the blank were mostly more negative than the measured ones. This layer's mean shift is negative from the blank and positive from the stack with no layer, so the calculation doesn't show which way it moves a threshold.", "threshold_shift_of_all_cells_V": {"mean": -0.207, "standard_error": 0.069, "cells": 126, "mean_from_the_stack_with_no_layer": 0.056}, "r2SCAN": {"vacuum_step_hafnia_less_silica_eV": -1.944, "slab_gap_eV": 2.958, "highest_filled_state_shares": {"O": 0.95, "Si": 0.04, "Hf": 0.0, "Ta": 0.01, "Y": 0.0}, "lowest_empty_state_shares": {"O": 0.36, "Si": 0.01, "Hf": 0.12, "Ta": 0.49, "Y": 0.03}, "threshold_shift_V": 0.424, "largest_force_left_eV_per_angstrom": 0.102, "dopants": {"Ta": {"effective_coordination_number": 5.17, "oxygen_bond_angstrom": 1.949, "share_of_its_oxygens_on_Si": 0.36, "share_of_its_oxygens_on_Hf": 0.4}, "Y": {"effective_coordination_number": 5.59, "oxygen_bond_angstrom": 2.253, "share_of_its_oxygens_on_Si": 0.27, "share_of_its_oxygens_on_Hf": 0.55}}, "Si_O_Si_bridges": 42, "oxygens_on_one_Si": 13, "O_O_bonds": 0}, "structure_from_the_learned_potentials": {"cell_angstrom": [10.5, 10.5, 30.0], "elements": "O Si O Si O O O Si O O Si Si O O Si Si O Si O Si O O O O O O Si O O Si Si O Si O O O O O O O O O Si O Si Si Si Si O O O O O O O O Si Si O O O O Si Si O O Si O O O O Si O O Hf O Hf O O O O O O O Hf Hf O Hf O O O O O O O O O O O Hf O Hf O O O Hf Hf O Hf O Hf O O O O Hf O O O O O Hf Hf Hf O Hf O Hf O O O O O Hf Hf O Hf Hf Hf O Hf O Hf O O Ta O O O O O Y Ta Ta O O O O Ta O Ta O Ta O O O O O O Y", "tags": "10011010111001110001011000111001110010000001100101111000100010110011111012112111111111122212211122222221211122212221212122211111222121122221112211111111111111111111111111", "positions_angstrom": [[7.543, 1.304, 16.774], [8.084, 5.656, 6.779], [2.458, 1.23, 7.976], [0.591, 1.573, 12.177], [4.14, 6.262, 10.15], [4.621, 7.228, 5.684], [2.494, 2.98, 10.033], [8.967, 0.831, 7.364], [3.572, 7.138, 12.657], [6.1, 8.711, 11.004], [2.993, 3.261, 11.544], [7.81, 8.662, 6.981], [7.625, 8.585, 8.614], [5.418, 4.405, 16.177], [3.084, 6.308, 11.378], [6.853, 9.509, 9.747], [8.011, 5.58, 8.408], [2.859, 3.557, 5.946], [8.404, 7.239, 6.452], [6.779, 10.396, 17.19], [5.014, 1.647, 7.422], [9.709, 9.168, 10.981], [8.892, 4.43, 13.222], [6.356, 9.006, 6.349], [0.539, 3.223, 8.144], [4.599, 8.04, 8.148], [5.91, 2.144, 11.442], [9.071, 4.449, 10.503], [2.956, 8.366, 14.852], [5.016, 5.669, 6.098], [3.93, 6.607, 8.574], [5.816, 0.725, 12.247], [1.228, 7.394, 9.375], [2.751, 4.819, 11.885], [9.648, 1.973, 6.415], [4.716, 5.544, 7.676], [0.831, 0.58, 10.925], [10.43, 6.488, 9.132], [6.643, 5.344, 6.014], [5.637, 10.237, 8.938], [2.336, 6.854, 8.332], [2.965, 3.714, 7.558], [6.07, 1.26, 8.569], [9.78, 2.412, 11.849], [4.273, 7.825, 13.914], [10.417, 3.417, 6.625], [4.815, 8.59, 6.618], [6.245, 9.66, 12.338], [9.85, 0.458, 8.658], [7.694, 0.15, 10.432], [5.184, 9.055, 13.458], [5.837, 2.231, 9.833], [1.75, 7.062, 10.875], [3.967, 4.629, 5.351], [7.546, 1.38, 7.922], [0.984, 8.976, 9.223], [5.647, 6.046, 16.092], [3.644, 0.997, 6.833], [3.87, 9.921, 6.403], [9.304, 4.615, 6.394], [4.514, 2.893, 11.893], [1.226, 3.705, 5.643], [8.999, 5.863, 9.695], [8.696, 3.597, 11.838], [8.76, 9.914, 6.576], [3.258, 1.998, 5.587], [10.494, 10.104, 9.89], [1.457, 7.032, 16.872], [7.186, 3.032, 11.899], [8.449, 6.869, 13.848], [1.955, 2.42, 12.484], [2.073, 2.758, 8.51], [7.888, 9.196, 17.087], [3.263, 9.111, 22.827], [9.809, 9.538, 17.454], [6.844, 2.655, 19.103], [1.511, 7.996, 23.112], [9.437, 5.545, 16.857], [7.843, 3.776, 15.634], [7.257, 6.358, 16.135], [1.317, 8.622, 20.813], [8.625, 5.583, 19.946], [4.924, 8.304, 20.983], [9.787, 0.202, 19.161], [3.142, 9.913, 20.42], [3.431, 4.447, 20.596], [7.015, 4.834, 18.242], [10.262, 0.084, 24.215], [8.51, 4.181, 24.641], [5.009, 4.18, 24.649], [5.236, 2.088, 17.241], [8.513, 1.375, 24.59], [1.514, 9.435, 24.639], [5.04, 3.03, 21.009], [1.429, 3.041, 17.318], [1.587, 3.727, 21.056], [10.261, 9.111, 22.826], [8.51, 9.433, 24.641], [5.011, 6.624, 24.592], [3.263, 5.331, 24.217], [10.258, 1.334, 22.63], [3.263, 0.08, 24.218], [1.508, 6.625, 24.584], [6.437, 0.06, 18.82], [1.507, 1.376, 24.588], [10.329, 10.137, 20.974], [10.237, 4.276, 20.4], [9.84, 7.801, 18.541], [6.762, 0.082, 24.217], [3.264, 3.861, 22.826], [8.51, 2.745, 23.115], [8.519, 9.164, 21.066], [6.757, 3.862, 22.828], [3.263, 1.334, 22.635], [5.012, 9.432, 24.644], [1.01, 1.415, 18.622], [6.756, 6.585, 22.635], [2.914, 6.235, 19.724], [6.759, 9.113, 22.825], [2.517, 4.959, 15.938], [10.261, 6.583, 22.631], [8.51, 7.996, 23.115], [6.76, 5.33, 24.219], [1.428, 7.453, 18.833], [0.258, 5.974, 14.895], [8.163, 6.575, 18.164], [3.682, 3.435, 18.92], [4.791, 7.047, 19.297], [1.514, 4.183, 24.641], [3.262, 6.584, 22.634], [5.015, 1.375, 24.593], [5.399, 9.957, 16.506], [8.513, 6.622, 24.585], [5.004, 1.785, 19.345], [6.984, 4.273, 20.313], [10.262, 3.859, 22.826], [5.011, 7.994, 23.116], [1.513, 2.745, 23.114], [10.262, 5.331, 24.214], [0.726, 5.381, 18.753], [6.608, 9.41, 20.48], [10.276, 2.777, 19.234], [5.01, 2.744, 23.118], [6.76, 1.336, 22.633], [0.054, 8.98, 15.629], [6.844, 3.145, 17.093], [1.321, 9.556, 18.019], [3.239, 0.761, 18.693], [3.41, 8.585, 18.865], [2.547, 1.33, 15.687], [5.299, 5.477, 20.444], [3.345, 9.841, 16.829], [0.866, 4.957, 16.782], [9.001, 8.049, 12.325], [7.745, 9.311, 12.938], [6.78, 7.772, 19.24], [0.049, 3.601, 15.348], [4.908, 6.719, 17.354], [8.801, 5.344, 14.886], [1.514, 0.718, 20.534], [0.747, 1.863, 15.373], [8.555, 3.281, 21.11], [1.068, 7.701, 14.856], [8.504, 6.835, 10.95], [0.283, 8.002, 13.177], [5.04, 6.675, 14.734], [0.346, 1.011, 13.737], [4.913, 0.269, 20.738], [10.418, 0.969, 16.764], [3.534, 3.239, 16.653]]}, "structure_after_r2SCAN": {"cell_angstrom": [10.5, 10.5, 30.0], "elements": "O Si O Si O O O Si O O Si Si O O Si Si O Si O Si O O O O O O Si O O Si Si O Si O O O O O O O O O Si O Si Si Si Si O O O O O O O O Si Si O O O O Si Si O O Si O O O O Si O O Hf O Hf O O O O O O O Hf Hf O Hf O O O O O O O O O O O Hf O Hf O O O Hf Hf O Hf O Hf O O O O Hf O O O O O Hf Hf Hf O Hf O Hf O O O O O Hf Hf O Hf Hf Hf O Hf O Hf O O Ta O O O O O Y Ta Ta O O O O Ta O Ta O Ta O O O O O O Y", "tags": "10011010111001110001011000111001110010000001100101111000100010110011111012112111111111122212211122222221211122212221212122211111222121122221112211111111111111111111111111", "positions_angstrom": [[7.819, 1.208, 16.513], [8.084, 5.656, 6.779], [2.458, 1.23, 7.976], [0.586, 1.57, 12.06], [4.14, 6.246, 10.142], [4.621, 7.228, 5.684], [2.492, 3.008, 10.029], [8.967, 0.831, 7.364], [3.556, 7.179, 12.652], [5.968, 8.554, 10.965], [2.967, 3.319, 11.538], [7.81, 8.662, 6.981], [7.625, 8.585, 8.614], [5.766, 4.37, 15.847], [3.09, 6.341, 11.37], [6.707, 9.335, 9.736], [8.011, 5.58, 8.408], [2.859, 3.557, 5.946], [8.404, 7.239, 6.452], [7.037, 10.323, 16.934], [5.014, 1.647, 7.422], [9.723, 9.326, 10.941], [9.133, 4.347, 13.074], [6.356, 9.006, 6.349], [0.539, 3.223, 8.144], [4.599, 8.04, 8.148], [5.896, 2.199, 11.471], [9.09, 4.446, 10.425], [3.234, 8.455, 14.751], [5.016, 5.669, 6.098], [3.93, 6.607, 8.574], [5.833, 0.816, 12.306], [1.225, 7.394, 9.364], [2.732, 4.865, 11.9], [9.648, 1.973, 6.415], [4.716, 5.544, 7.676], [0.996, 0.622, 10.819], [10.43, 6.488, 9.132], [6.643, 5.344, 6.014], [5.637, 10.237, 8.938], [2.336, 6.854, 8.332], [2.965, 3.714, 7.558], [6.07, 1.26, 8.569], [9.727, 2.282, 11.62], [4.494, 7.895, 13.759], [10.417, 3.417, 6.625], [4.815, 8.59, 6.618], [6.423, 9.761, 12.112], [9.85, 0.458, 8.658], [7.427, -0.114, 10.728], [5.334, 9.134, 13.285], [5.863, 2.199, 9.854], [1.753, 7.072, 10.859], [3.967, 4.629, 5.351], [7.546, 1.38, 7.922], [0.984, 8.976, 9.223], [5.956, 6.016, 15.795], [3.644, 0.997, 6.833], [3.87, 9.921, 6.403], [9.304, 4.615, 6.394], [4.487, 2.947, 11.886], [1.226, 3.705, 5.643], [9.002, 5.881, 9.678], [8.735, 3.558, 11.728], [8.76, 9.914, 6.576], [3.258, 1.998, 5.587], [10.584, 10.148, 9.856], [1.755, 7.083, 16.624], [7.188, 3.108, 11.869], [8.779, 6.819, 13.684], [1.879, 2.51, 12.468], [2.073, 2.758, 8.51], [8.14, 9.097, 16.879], [3.532, 9.218, 22.525], [10.046, 9.635, 17.192], [7.129, 2.636, 18.826], [1.78, 8.104, 22.81], [9.787, 5.634, 16.628], [8.25, 3.715, 15.477], [7.569, 6.311, 15.85], [1.596, 8.674, 20.536], [8.904, 5.65, 19.633], [5.169, 8.355, 20.692], [10.017, 0.305, 18.888], [3.4, 9.961, 20.1], [3.711, 4.48, 20.264], [7.365, 4.807, 17.937], [10.531, 0.191, 23.913], [8.78, 4.289, 24.339], [5.278, 4.288, 24.347], [5.508, 2.061, 16.954], [8.782, 1.483, 24.288], [1.783, 9.543, 24.337], [5.305, 3.075, 20.712], [1.758, 3.097, 17.043], [1.863, 3.75, 20.744], [10.53, 9.218, 22.524], [8.779, 9.54, 24.339], [5.28, 6.731, 24.29], [3.532, 5.438, 23.915], [10.528, 1.441, 22.329], [3.532, 0.188, 23.916], [1.777, 6.732, 24.282], [6.692, 0.049, 18.553], [1.776, 1.484, 24.286], [10.593, 10.192, 20.657], [10.514, 4.341, 20.086], [10.119, 7.872, 18.267], [7.031, 0.189, 23.916], [3.533, 3.969, 22.524], [8.779, 2.853, 22.813], [8.79, 9.194, 20.776], [7.026, 3.97, 22.526], [3.532, 1.442, 22.333], [5.281, 9.539, 24.343], [1.285, 1.494, 18.343], [7.025, 6.692, 22.334], [3.195, 6.278, 19.444], [7.028, 9.22, 22.523], [2.876, 5.032, 15.694], [10.53, 6.691, 22.329], [8.779, 8.104, 22.813], [7.029, 5.438, 23.917], [1.695, 7.521, 18.558], [0.61, 6.013, 14.632], [8.446, 6.659, 17.858], [3.989, 3.474, 18.601], [5.054, 7.09, 19.005], [1.783, 4.29, 24.339], [3.532, 6.692, 22.332], [5.284, 1.482, 24.292], [5.654, 9.88, 16.273], [8.782, 6.73, 24.283], [5.28, 1.81, 19.066], [7.273, 4.32, 19.97], [10.532, 3.967, 22.524], [5.28, 8.102, 22.814], [1.782, 2.853, 22.812], [10.531, 5.438, 23.912], [1.031, 5.435, 18.501], [6.871, 9.423, 20.201], [10.535, 2.859, 18.91], [5.28, 2.851, 22.816], [7.029, 1.444, 22.332], [0.347, 9.013, 15.445], [7.145, 3.098, 16.831], [1.559, 9.646, 17.81], [3.502, 0.82, 18.419], [3.684, 8.63, 18.548], [2.787, 1.374, 15.377], [5.582, 5.508, 20.119], [3.59, 9.915, 16.54], [1.224, 5.027, 16.521], [9.112, 8.104, 12.251], [7.814, 9.242, 12.93], [7.045, 7.782, 19.002], [0.344, 3.695, 15.127], [5.261, 6.644, 17.102], [9.155, 5.307, 14.712], [1.77, 0.766, 20.255], [1.003, 1.93, 15.092], [8.829, 3.351, 20.806], [1.353, 7.767, 14.597], [8.539, 6.902, 10.882], [0.456, 8.148, 13.01], [5.319, 6.706, 14.482], [0.347, 0.975, 13.587], [5.166, 0.312, 20.461], [10.706, 1.052, 16.506], [3.854, 3.253, 16.322]]}, "run_times": ["melt and quench of 2 cells with the learned potential PET-MAD, 64 runs (170 atoms): 2,291 to 6,774 s each on 4 vCPUs (AMD EPYC, Intel Xeon).", "r²SCAN relaxation, 128 runs (170 atoms): 118 to 1,296 s each on 16 vCPUs (AMD EPYC, Intel Xeon).", "HSE06 single point, 4 runs (170 atoms): 442 to 1,157 s each on 16 vCPUs (AMD EPYC)."]}